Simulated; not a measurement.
{"formula": "Cu2HgSiTe4", "space_group": "I-42m", "property": "point defect", "of": {"defect": "La on Hg's site"}, "method": {"name": "HSE06 supercell at one k-point, with the atoms relaxed from where r²SCAN+rVV10 left them after a search in PBEsol, and corrected for its size, with r²SCAN+rVV10's changes of energy in a larger supercell of 128 atoms", "program": "VASP 6.6.1, with our DFT code for the band gap and the permittivities, and pydefect 0.10.1 for the correction", "known_error": "Twenty donors' levels were 0.13 eV from measured ones on average, but the eight deeper than 0.1 eV were 0.3 off and the worst 1.2; those tests had no larger supercell and no relaxation in the hybrid."}, "notes": ["Charges from +1 to −1 were calculated, in a supercell of 48 atoms whose images lie 11.3 Å apart. There, at one mean-value k-point, away from Γ, VASP relaxed twelve defect structures with PBEsol, and then, with r²SCAN+rVV10, the best at each charge that the defect held. A relaxation stops, often at its first step in the second functional, once it is predicted to gain under 4 meV more in the first or 8 meV in the second, and that gain is counted. One that runs out of steps may have up to 50 meV left. The size correction (after Kumagai and Oba) uses a static permittivity of 13.5 to 16.0 by axis, from our DFT code's perturbation theory with r²SCAN. That functional gives this crystal a direct gap of only 0.36 eV, so the permittivity is a rough one, from a coarse k-mesh that avoids the points of high symmetry.", "Only the nearest neighbours are listed, so longer bonds may be left out.", "A shallow level's depth isn't the hybrid's own, since the model takes its mass and permittivity from the study in r²SCAN.", "The remaining notes are on the crystal's structure and ground state.", "The ground state's two gaps alone don't show whether spin–orbit coupling has inverted the bands.", "r²SCAN+rVV10 puts Cu's and Ag's filled d levels too high, so such a compound's gap is typically 0.6 to 1.1 eV too narrow, and can close.", "With spin–orbit coupling a gap in r²SCAN+rVV10 is usually too narrow, unless the bands are inverted, so it needn't be nearer the real one than the gap without."], "caution": "Some of these results are doubtful; see the notes after them.", "structure": {"cell": {"a": 6.116, "c": 11.78}, "sites": [["Cu", "4d", 0, 0.5, 0.25], ["Hg", "2a", 0, 0, 0], ["Si", "2b", 0, 0, 0.5], ["Te", "8i", 0.2295, 0.2295, 0.3646]], "relaxed_in": "r²SCAN+rVV10", "starting_structure": "a calculated one from the Materials Project"}, "values": {"host_band_gap_eV": 0.84, "stable_charges": [1, 0], "transition_levels": [{"charges": "+1/0", "above_valence_band_eV": 0.84, "below_conduction_band_eV": 0.0, "kind": "shallow donor"}]}, "ground_state": {"method": "r²SCAN+rVV10", "program": "our DFT code", "energy_above_hull_meV_per_atom": 0, "magnetic_order": "none"}, "notes_on_the_results": {"notes": ["VASP then relaxed the perfect cell and three of the defect's structures in HSE06, on the same lattice but without dispersion forces. The perfect cell's atoms moved by up to 0.03 Å, which gained 0.10 eV, and the defect's structures were given the same moves beforehand. The valence-band top is the perfect cell's highest level, moved by r²SCAN's step from its k-point to the true top. The gap of 0.84 eV is HSE06's by our DFT code on r²SCAN's structure, less the 0.01 eV by which relaxing narrowed it at the cell's k-point. These values leave out spin–orbit coupling, which narrows the ground state's gap by 0.16 eV.", "With r²SCAN+rVV10, VASP also relaxed the states that are stable or nearly so in a larger supercell, of 128 atoms whose images lie 17.0 Å apart, and corrected them likewise. That changed their energies by +0.11 eV at +1 and +0.19 eV at 0. HSE06 wasn't run in that cell, and its energies at those charges are given the same changes.", "As the Fermi level rises through the gap, the defect's charge goes from +1 to 0. (+1/0) is shallow: no deeper state of its electron was found, and a hydrogen-like model with a calculated band mass of 0.16 free-electron masses binds it by under 0.01 eV. No negative state was found to be stable in the gap (though the crossing (+1/−1) lies only 0.32 eV inside the conduction band).", "Counting from the valence-band top, the study from r²SCAN+rVV10's energies, in HSE06's gap of 0.85 eV on r²SCAN's structure, has (+1/0) shallow, under 0.01 eV from the conduction-band bottom by a hydrogen-like model.", "At a charge of +1, it has 5 Te at 3.04 to 3.69 Å, 2 Cu at 3.22 Å and 1 Si at 3.61 Å, where Hg had 4 Te at 2.83 Å, and lies 1.4 Å off the site.", "At a charge of −1 it can rearrange, but the best such structure that was found misses being stable by 0.65 eV where it comes nearest: it has 6 Te at 3.05 to 3.37 Å and 4 Cu at 3.34 to 3.54 Å, where Hg had 4 Te at 2.83 Å, and lies 1.3 Å off the site, and one Te atom has moved 0.8 Å away from the defect's site.", "The defect's own relaxation in HSE06 gained 0.03 eV at +1, 0.03 eV at 0 and 0.04 eV at −1.", "At a charge of −1 at least one starting structure didn't settle, or rearranged the whole cell, and is left out. Where La has a partly filled d or f shell, its levels are less sure, since its starting structures and spins come from semilocal functionals, and a hybrid too can misplace such a shell."]}, "run_times": {"this_property": ["Our DFT code, r²SCAN single point, 2 runs (8 atoms): 7 s (75 k-points) and 16 s (200 k-points) on 4 vCPUs (AMD EPYC).", "Our DFT code, r²SCAN single point with band energies, 4 runs (8 atoms, 5×5×5 k-mesh): from 11 s (bands at 3 k-points) to 19 s (bands at 70 k-points) on 4 vCPUs (AMD EPYC), summing to 55 s.", "Our DFT code, HSE06 single point with band energies (8 atoms, 75 k-points, bands at 2 k-points): 59 s on 16 vCPUs (AMD EPYC).", "Our DFT code, HSE06 single point (8 atoms, 75 k-points): 40 s on 16 vCPUs (AMD EPYC).", "Our DFT code, r²SCAN DFPT permittivity and Born charges with their ground state (8 atoms, 75 k-points): 3.9 min on 16 vCPUs (AMD EPYC).", "Our DFT code, r²SCAN DFPT Γ-point phonons with their ground state (8 atoms, 75 k-points): 12 min on 16 vCPUs (AMD EPYC).", "pydefect, finite-size charge corrections, 13 runs: 2 to 4 s each on 4 vCPUs, summing to 36 s.", "Its runs, timed or not, include those on the perfect crystal, and the semilocal search for the defect's structures."]}}